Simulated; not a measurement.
{"formula": "MgCrTeO6", "space_group": "P-31c", "property": "magnetic ground state among collinear orders", "method": {"name": "r²SCAN", "program": "dft", "known_error": "On oxides and halides that come out as metals without a U in our tests, it told rightly whether a magnet has a net moment or is an antiferromagnet in 25 of 44, and gave moments to 32 of 38 that have no magnetic order. Its competing phases and elements may have used any of our builds. Put on one zero, their energies agreed within 0.13 meV per atom in nine of ten, but about one magnetic run in fifty ended in another state."}, "notes": ["The moments are spins alone, and a site's is that within a sphere whose radius is about 0.4 of its atom's shortest bond.", "The values with spin–orbit coupling rest on a further run, with no atom moved and the spins started along c. All the others leave it out.", "The polarisation is averaged over about 0.1 eV.", "Without a U, r²SCAN can turn an insulating oxide or halide with moments into a metal.", "r²SCAN can give a metal moments that are too large, or that the real one lacks, and can choose the wrong order."], "caution": "Some of these results are doubtful; see the notes after them.", "values": {"magnetic_order": "ferromagnetic", "kind_of_order_is_decided_in_this_method": true, "net_moment_μB_per_formula_unit": 2.0, "magnetisation_T": 0.25, "site_moments_μB": {"Cr": 1.99, "O": -0.07}, "spin_polarisation_at_fermi_level_percent": 100, "whole_band_gap_of_the_insulating_spin_eV": 2.58, "with_spin_orbit": {"sizes_of_spin_moments_μB": {"Cr": 1.99}, "net_spin_moment_μB_per_formula_unit": 2.0}, "without_it_on_the_same_k_points": {"sizes_of_spin_moments_μB": {"Cr": 1.99}, "net_spin_moment_μB_per_formula_unit": 2.0}, "list_of_orders": [{"order": "parallel spins", "energy_meV_per_magnetic_atom": 0}, {"order": "spins opposed in none of the Cr–Cr pairs at 4.24 Å and 1/3 at 5.00 Å", "energy_meV_per_magnetic_atom": 16.8}, {"order": "spins opposed in half of the Cr–Cr pairs at 4.24 Å and none at 5.00 Å", "energy_meV_per_magnetic_atom": 37}, {"order": "spins opposed in none of the Cr–Cr pairs at 4.24 Å and 2/3 at 5.00 Å", "energy_meV_per_magnetic_atom": 37}, {"order": "spins opposed in all of the Cr–Cr pairs at 4.24 Å and none at 5.00 Å", "energy_meV_per_magnetic_atom": 40}]}, "structure": {"cell": {"a": 4.997, "c": 8.478}, "sites": [["Mg", "2c", "1/3", "2/3", 0.25], ["Cr", "2b", 0, 0, 0], ["Te", "2d", "2/3", "1/3", 0.25], ["O", "12i", 0.0172, 0.3364, 0.6255]], "relaxed_in": "r²SCAN", "starting_structure": "a calculated one from the Alexandria database"}, "ground_state": {"method": "r²SCAN", "program": "dft", "energy_above_hull_meV_per_atom": 162}, "notes_on_the_results": {"notes": ["By their coarse meshes of k-points, the list's energies can be several meV off.", "This is the lowest state found from 18 collinear starts. The list's distances and energies, per Cr, are from rougher runs with fewer k-points, on the structure relaxed from parallel spins. With the two compared states relaxed and with the full k-points, the best other state of short period (spins opposed in none of the pairs at 4.24 Å and 2/3 at 5.00 Å) lies 33 meV per Cr higher. An order that turns over less often, as with two layers up and two down, or unevenly, as with one spin in four, lies closer to parallel spins, at +16.9 meV per Cr with the full k-points, but isn't counted as the best other state. The list leaves out further states, from +46 up.", "The Cr ions lie on a symmetry axis and, by a rough count from the net moment, may have their d level partly filled. Uniform strains that split it led to no clearly lower state, but no run started from a Jahn–Teller distortion that alternates from ion to ion. So r²SCAN could have missed a gap that needs such a distortion, or an order of the orbitals or charges.", "It is a half-metal, with its gap in the minority spin."]}}